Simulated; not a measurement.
{"reaction": "ZrCp2(NH2)2 → ZrCp2(NH2) + NH2", "what": "Loss of NH2 from diamidobis(cyclopentadienyl)zirconium as a radical, in the gas", "ligands": {"Cp": "cyclopentadienyl", "NH2": "amido"}, "about": "Each species is calculated as one uncharged molecule in vacuum, in its lowest form found, whatever its form in a real solid, liquid or vapour. Molecules are chosen to fill series, and some have never been made.", "series": ["Loss of NH2 from MCp2(NH2)2 as a radical, in the gas", "Loss of X from ZrCp2X2 as a radical, in the gas", "Loss of NH2 from Zr(NH2)2Z2 as a radical, in the gas", "Loss of NH2 from Zr(NH2)ₙCp₄₋ₙ as a radical, in the gas"], "method": {"program": "The DFT code, in Gaussian basis sets, with all electrons and scalar relativity (X2C).", "structures": "Shapes, conformers and spins were searched with the learned potential OrbMol-v2. The lowest few of each spin were then relaxed in PBE0-D3(BJ), which also gave the harmonic vibrations. That used x2c-TZVPPall on C and H, and the energies' basis on other atoms.", "energies": "Single points on those structures, each with a search for lower electronic states, in x2c-TZVPPall (quadruple zeta from K on) with added diffuse functions, and with no counterpoise correction. Open shells are unrestricted, and so is a singlet where that lowers it. Each species has the spin that is lowest in ωB97M-V, which is the main method. ωB97M(2) is a double hybrid. Its second-order term can fail badly for a partly filled d shell, above all in the first row.", "CCSD(T)": "On restricted Hartree–Fock orbitals, in x2c-TZVPPall, plus MP2's change on going to x2c-QZVPPall with added diffuse functions. Hf to Hg instead have cc-pwCVTZ-PP and cc-pwCVQZ-PP, with core potentials. The valence is correlated, with any shells just under it, and the rest is frozen. It isn't extrapolated to a complete basis.", "thermal_terms": "An ideal gas at 1 bar, of rigid rotors with PBE0-D3(BJ)'s unscaled harmonic vibrations. The entropy of modes under about 100 cm⁻¹ is damped by Grimme's formula. Only one conformer counts, so entropies and free energies of floppy molecules are rough. All the methods share these terms, and the spin–orbit shift.", "charges_and_bond_orders": "Intrinsic charges and spin populations come from the DFT code's own form of intrinsic atomic orbitals, and bond orders are Wiberg–Mayer indices in similar orbitals.", "spin_orbit_coupling": "Its shift is that of self-consistent two-component PBE0, in a triple-zeta basis with spin–orbit core potentials on heavy atoms. A light degenerate radical has its first-order lowering instead, and a free F, Cl or Br atom has its hydride's shift plus that lowering (an atom's from the DFT code's built-in PBE atom)."}, "check_against_measurements": "This reaction counts as unchecked, as the check had too few cases like it. On 30 measured transition metals' bond enthalpies (nearly all to F, Cl or methyl, and none of them to Zr or Hf), ωB97M-V is off by a mean of 18 kJ/mol (4.8%), and passes the marks that were set beforehand.", "check_of_the_search": "Of 139 random reactions that were searched again, with 2.5 times the effort and other random starts, 0 of 263 species and 2 of 32 saddles came out over 4 kJ/mol lower. The largest fall in a barrier was 41 kJ/mol (13%). The reaction enthalpies moved by a mean of 0.1 kJ/mol (0.04%). That leaves out 1 whose repeat hadn't ended.", "products_less_reactants": {"enthalpy_at_298_K_kJ_per_mol": {"ωB97M-V": 336.2, "PBE0-D3(BJ)": 321.7, "r²SCAN-D4": 319.9, "ωB97M(2)": 339.9, "CCSD(T)": 334.6}, "agreement": "The 5 values agree on its sign. They span 20 kJ/mol, or 6% of ωB97M-V's.", "its_parts_kJ_per_mol": {"ωB97M-V electronic energy": 349.8, "spin–orbit shift": 0.0, "PBE0-D3(BJ) zero-point energy": -17.4, "heating to 298 K": 3.9}, "PBE0-D3(BJ)_entropy_at_298_K_J_per_mol_K": 159, "ωB97M-V_Gibbs_energy_at_1_bar_kJ_per_mol": {"298 K": 289, "500 K": 258, "700 K": 227}, "D3(BJ)_dispersion's_part_of_PBE0's_value_kJ_per_mol": 13.3}, "the_broken_bond_in_PBE0-D3(BJ)": {"ligand": "NH2", "distances_Å": {"Zr–N": 2.08}, "bond_order": 0.96, "relaxed_force_constant_N_per_m": 248, "ligand's_intrinsic_charge_e": -0.37, "ligand's_Bader_charge_e": -0.62, "electronic_energy_to_part_the_unrelaxed_fragments_kJ_per_mol": 381, "their_relaxation_afterwards_kJ_per_mol": {"the rest": -44, "the ligand": -2}}, "ceilings_on_the_rate": {"method": "A rough ceiling, as no path was searched: the equilibrium constant, times the rate at which the two products would rejoin if every collision of hard spheres 5 Å across did so, and at most kT/h. A barrier to rejoining, a change of spin or the need to line up makes the real rate lower, perhaps by powers of ten. It's the forward rate alone, in the high-pressure limit, so a small molecule at a reactor's pressure can be far slower, and a surface far faster. The rates aren't checked against measurements, and an error of 10 kJ/mol changes one 8-fold at 300 °C. The methods share their entropies, whose error can be tenfold too, and isn't in the spread.", "200 °C": {"log10_of_the_rate_per_s": {"ωB97M-V": -18.9, "PBE0-D3(BJ)": -17.3, "r²SCAN-D4": -17.1, "ωB97M(2)": -19.3, "CCSD(T)": -18.7}, "spread_across_methods_in_powers_of_ten": 2.2, "in_ωB97M-V": {"set_by": "the products' parting", "ΔH_kJ_per_mol": 335, "log10_of_the_prefactor_of_exp(−ΔH/RT)_per_s": 18.1}}, "300 °C": {"log10_of_the_rate_per_s": {"ωB97M-V": -12.5, "PBE0-D3(BJ)": -11.2, "r²SCAN-D4": -11.0, "ωB97M(2)": -12.8, "CCSD(T)": -12.4}, "spread_across_methods_in_powers_of_ten": 1.8, "in_ωB97M-V": {"set_by": "the products' parting", "ΔH_kJ_per_mol": 334, "log10_of_the_prefactor_of_exp(−ΔH/RT)_per_s": 17.9}}, "400 °C": {"log10_of_the_rate_per_s": {"ωB97M-V": -8.0, "PBE0-D3(BJ)": -6.9, "r²SCAN-D4": -6.8, "ωB97M(2)": -8.3, "CCSD(T)": -7.9}, "spread_across_methods_in_powers_of_ten": 1.6, "in_ωB97M-V": {"set_by": "the products' parting", "ΔH_kJ_per_mol": 333, "log10_of_the_prefactor_of_exp(−ΔH/RT)_per_s": 17.8}}}, "species": [{"species": "ZrCp2(NH2)2", "name": "diamidobis(cyclopentadienyl)zirconium", "formula": "C10H14N2Zr", "spin": "singlet", "starts_relaxed": {"by the learned potential": 32, "by DFT, until clearly higher": 1}, "in_PBE0-D3(BJ)": {"bonds_to_the_centre": [{"ligand": "Cp", "count": 2, "binds": "by 5 of its 5 possible donor atoms", "distances_Å": {"Zr–C": [2.525, 2.528, 2.544, 2.55, 2.554]}, "sum_of_those_bonds'_orders": 1.16, "ligand's_intrinsic_charge_e": -0.3}, {"ligand": "NH2", "count": 2, "distances_Å": {"Zr–N": 2.08}, "bond_order": 0.96, "relaxed_force_constant_N_per_m": 248, "ligand's_intrinsic_charge_e": -0.37}], "angles_degrees": {"Cp–Zr–Cp": [132], "Cp–Zr–N": [103, 105], "N–Zr–N": [106]}, "centre's_charge_e": {"intrinsic": 1.34, "Bader": 2.26}, "dipole_moment_D": 0.36, "highest_filled_level_eV": -5.72, "orbital_gap_eV": 5.49, "zero_point_energy_kJ_per_mol": 575.9, "entropy_at_298_K_J_per_mol_K": 476, "strongest_harmonic_infrared_bands_[cm⁻¹,km/mol]": [[345, 170], [402, 86], [554, 105], [813, 333], [1552, 102]], "atoms_Å": "Zr 0.000 0.000 0.000; C -2.131 -1.277 0.453; C -1.575 -0.976 1.720; C -1.638 0.416 1.902; C -2.231 0.981 0.751; C -2.549 -0.068 -0.132; H -2.226 -2.258 0.015; H -1.171 -1.690 2.421; H -1.262 0.958 2.754; H -2.406 2.031 0.576; H -2.997 0.032 -1.107; C 1.641 -1.561 1.116; C 2.437 -0.583 0.494; C 2.279 -0.708 -0.899; C 1.402 -1.789 -1.142; C 1.007 -2.315 0.100; H 1.539 -1.711 2.180; H 3.030 0.159 1.005; H 2.744 -0.086 -1.648; H 1.062 -2.128 -2.107; H 0.336 -3.147 0.252; N 0.737 1.771 0.805; H 0.167 2.520 1.166; H 1.674 2.120 0.681; N -0.362 0.403 -2.008; H -1.151 0.919 -2.366; H 0.325 0.331 -2.742"}}, {"species": "ZrCp2(NH2)", "name": "amidobis(cyclopentadienyl)zirconium", "formula": "C10H12NZr", "spin": "doublet", "⟨S²⟩_in_ωB97M-V": 0.752, "starts_relaxed": {"by the learned potential": 32, "by DFT, until clearly higher": 1}, "in_PBE0-D3(BJ)": {"bonds_to_the_centre": [{"ligand": "Cp", "count": 2, "binds": "by 5 of its 5 possible donor atoms", "distances_Å": {"Zr–C": [2.484, 2.49, 2.491, 2.518, 2.519]}, "sum_of_those_bonds'_orders": 1.26, "ligand's_intrinsic_charge_e": -0.36}, {"ligand": "NH2", "count": 1, "distances_Å": {"Zr–N": 2.066}, "bond_order": 1.05, "relaxed_force_constant_N_per_m": 274, "ligand's_intrinsic_charge_e": -0.33}], "angles_degrees": {"Cp–Zr–Cp": [140], "Cp–Zr–N": [110]}, "centre's_charge_e": {"intrinsic": 1.04, "Bader": 1.82}, "centre's_intrinsic_spin_population": 0.94, "dipole_moment_D": 0.03, "highest_filled_level_eV": -4.01, "orbital_gap_eV": 3.07, "zero_point_energy_kJ_per_mol": 508.0, "entropy_at_298_K_J_per_mol_K": 440, "strongest_harmonic_infrared_bands_[cm⁻¹,km/mol]": [[520, 92], [586, 70], [785, 160], [812, 60], [1549, 56]], "atoms_Å": "Zr 0.000 0.000 0.000; C 1.527 1.741 -0.916; C 2.268 1.090 0.097; C 1.654 1.353 1.334; C 0.524 2.171 1.104; C 0.460 2.424 -0.287; H 1.764 1.753 -1.968; H 3.138 0.470 -0.060; H 1.969 0.972 2.293; H -0.138 2.568 1.857; H -0.277 3.036 -0.784; C -2.489 0.030 0.068; C -2.134 -1.337 0.013; C -1.523 -1.586 -1.229; C -1.491 -0.377 -1.959; C -2.107 0.617 -1.162; H -3.003 0.522 0.879; H -2.280 -2.056 0.804; H -1.117 -2.531 -1.558; H -1.111 -0.248 -2.961; H -2.260 1.647 -1.444; N 0.907 -1.676 0.798; H 1.809 -1.707 1.250; H 0.529 -2.613 0.806"}}, {"species": "NH2", "name": "aminyl radical", "formula": "H2N", "smiles": "[NH2]", "spin": "doublet", "⟨S²⟩_in_ωB97M-V": 0.753}], "run_times": ["search over shapes, conformers and spins, with the learned potential OrbMol-v2, 3 runs (3 to 27 atoms): 13 to 312 s each on 4 vCPUs (AMD EPYC).", "PBE0-D3(BJ) relaxations and vibrations, in the DFT code, 2 runs (24 to 27 atoms): 390 to 490 s each on 16 vCPUs (AMD EPYC).", "single points in four functionals, with PBE0's charges and bond orders, in the DFT code, 2 runs (24 to 27 atoms): 220 to 358 s each on 16 vCPUs (AMD EPYC).", "PBE0-D3(BJ) relaxations and vibrations, in the DFT code (3 atoms): 11 s on 4 vCPUs (AMD EPYC).", "single points in four functionals, with PBE0's charges and bond orders, in the DFT code (3 atoms): 13 s on 4 vCPUs (AMD EPYC).", "PBE0 single points without and with spin–orbit coupling, in the DFT code, 2 runs (24 to 27 atoms): 44 to 291 s each on 8 vCPUs (AMD EPYC).", "CCSD(T) in a triple-zeta basis, and MP2 in a quadruple-zeta one, in the DFT code, 2 runs (24 to 27 atoms): 52 to 122 s each on one H200.", "PBE0 single points without and with spin–orbit coupling, in the DFT code (3 atoms): 6 s on 4 vCPUs (AMD EPYC).", "CCSD(T) in a triple-zeta basis, and MP2 in a quadruple-zeta one, in the DFT code (3 atoms): 6 s on 4 vCPUs (AMD EPYC).", "PBE0-D3(BJ) single points of the two unrelaxed fragments, in the DFT code (24 atoms): 40 s on 8 vCPUs (AMD EPYC)."]}